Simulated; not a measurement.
{"formula": "BaAu4Bi", "space_group": "F-43m", "property": "plasma frequency and Fermi velocity", "method": {"name": "r²SCAN", "program": "The DFT code and BoltzTraP2 26.3.1", "known_error": "In our tests on 28 metals, its plasma frequencies missed the measured ones by 13% in the median and were mostly too high, most of all in the magnets Fe and FeSn, at 1.7 and 2.6 times the measured."}, "notes": ["BoltzTraP2 interpolated the bands from 72 irreducible k-points. The sums over the Fermi surface are at 300 K, without spin–orbit coupling. The plasma frequency is Drude's, unscreened. All electrons are taken to have one mean free path λ, which isn't calculated. Correlations that make electrons heavier are left out."], "structure": {"cell": {"a": 8.215}, "sites": [["Ba", "4a", 0, 0, 0], ["Au", "16e", 0.625, 0.625, 0.625], ["Bi", "4c", 0.25, 0.25, 0.25]], "relaxed_in": "r²SCAN", "starting_structure": "a calculated one from the Alexandria database"}, "values": {"plasma_frequency_eV": 3.62, "rms_fermi_velocity_1e5_m_per_s": 6.36, "resistivity_times_mean_free_path_1e-16_ohm_m2": 24.4}, "ground_state": {"method": "r²SCAN", "program": "dft", "energy_above_hull_meV_per_atom": 81, "magnetic_order": "none"}, "notes_on_the_results": {"notes": ["On their own k-mesh, these sums have 0.29 states per eV and atom at the Fermi level.", "The remaining notes are on the crystal's structure and ground state.", "Spin–orbit coupling takes the ground state's density of states at the Fermi level from 0.31 to 0.44 per eV per atom."]}, "run_times": {"this_property": ["r²SCAN single point with band energies, 2 runs (6 atoms, 7×7×7 k-mesh): 13 s (bands at 29 k-points) and 20 s (bands at 72 k-points) on 4 vCPUs (AMD EPYC).", "r²SCAN single point with band energies (6 atoms, 7×7×7 k-mesh, bands at 320 k-points): 16 s on 16 vCPUs (AMD EPYC).", "BoltzTraP2, band interpolation and Boltzmann transport, 2 runs (6 atoms, 2 bands): 4 s (29 irreducible k-points) and 4 s (72 irreducible k-points) on 4 vCPUs (AMD EPYC).", "Together these used 7.0 vCPU-minutes."]}}